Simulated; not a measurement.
{"formula": "MgSiO3", "space_group": "Pbcn", "property": "Seebeck coefficient against doping and temperature", "of": {"carriers": "electrons"}, "method": {"name": "Boltzmann equation at a constant relaxation time, on r²SCAN's bands with spin–orbit coupling", "program": "The DFT code and BoltzTraP2 26.3.1", "known_error": "In our only tests with gaps over 1 eV in r²SCAN, on three oxides and TiCoSb, whose gaps reach 2.2 eV, it fell short of all 14 measured coefficients, typically by a third. Our checks add no k-points between the lines that a note describes, so a value can occasionally be off by several times what they show, above all where many bands cross near an edge, as in a supercell."}, "notes": ["Each mass is that of one parabolic band with as many electrons and the same conductivity or Seebeck coefficient.", "The values without an axis are for grains of all orientations side by side.", "While one sign of carrier conducts, the coefficient depends on how the relaxation time changes with energy, and not on its length. The second set of values has scattering in proportion to the density of states, which in doped crystals missed measurements by more, nearly always falling short, and sometimes had the wrong sign.", "The highest power factor is sought among the dopings of 10¹⁷ to 10²¹ per cm³ that give the coefficient the carriers' own sign, and leave the Fermi level within 0.5 eV of the gap.", "Doping only moves the Fermi level in the static crystal's bands, which is crude at 10²¹ per cm³. Phonon drag and polarons are left out, and whether the crystal can be so doped or so heated isn't calculated.", "The remaining notes are on the crystal's structure and ground state.", "A real form can lie above another if it is made at high pressure or temperature. DFT can also misrank two forms, as r²SCAN puts rutile above anatase, and hcp Co above bcc.", "The gap in r²SCAN is typically 20 to 30% too narrow, by our tests."], "values": {"net_doping_per_cm3": [1e+18, 1e+19, 1e+20, 1e+21], "seebeck_coefficient_microvolt_per_K": {"300 K": [-389, -199, -62, null], "600 K": [-479, -284, -113, null], "900 K": [-532, -336, -154, null]}, "seebeck_coefficient_with_scattering_by_density_of_states_microvolt_per_K": {"300 K": [-344, -159, -40, null], "600 K": [-432, -239, -79, null], "900 K": [-484, -288, -113, null]}, "seebeck_coefficient_by_axis_microvolt_per_K": {"a": {"300 K": [-388, null, -61, null], "600 K": [null, null, -113, null], "900 K": [-532, -336, -154, null]}, "b": {"300 K": [-389, -199, -62, null], "600 K": [-479, -284, -113, null], "900 K": [-532, -335, -154, null]}, "c": {"300 K": [-389, -199, -61, null], "600 K": [-479, -284, -114, null], "900 K": [-532, -336, -154, null]}}, "conductivity_over_relaxation_time_1e18_per_ohm_m_s": {"300 K": [0.063, 0.62, 6.0, null], "600 K": [0.061, 0.61, 5.9, null], "900 K": [0.06, 0.6, 5.8, null]}, "conductivity_over_relaxation_time_by_axis_1e18_per_ohm_m_s": {"a": {"300 K": [0.062, null, 5.9, null], "600 K": [null, null, 5.8, null], "900 K": [0.059, 0.59, 5.7, null]}, "b": {"300 K": [0.062, 0.62, 6.0, null], "600 K": [0.061, 0.61, 5.9, null], "900 K": [0.059, 0.59, 5.8, null]}, "c": {"300 K": [0.064, 0.64, 6.1, null], "600 K": [0.063, 0.62, 6.1, null], "900 K": [0.061, 0.61, 6.0, null]}}, "fermi_level_above_the_conduction_band_bottom_eV": {"300 K": [-0.05, 0.02, 0.17, null], "600 K": [-0.16, -0.03, 0.16, null], "900 K": [-0.28, -0.1, 0.14, null]}, "conductivity_mass_in_electron_masses": {"300 K": [0.45, 0.45, 0.47, null], "600 K": [0.46, 0.46, 0.48, null], "900 K": [0.47, 0.47, 0.48, null]}, "seebeck_mass_in_electron_masses": {"300 K": [0.44, 0.44, 0.45, null], "600 K": [0.45, 0.45, 0.45, null], "900 K": [0.45, 0.45, 0.46, null]}, "highest_power_factor_over_relaxation_time_1e10_W_per_m_K2_s": {"300 K": 2.8, "600 K": 7.7, "900 K": 14}, "doping_at_that_power_factor_per_cm3": {"300 K": 3e+19, "600 K": 7e+19, "900 K": 1e+20}, "seebeck_coefficient_at_that_power_factor_microvolt_per_K": {"300 K": -134, "600 K": -132, "900 K": -134}, "gap_of_these_bands_eV": 5.54}, "structure": {"cell": {"a": 9.264, "b": 8.726, "c": 5.318}, "sites": [["Mg", "4c", 0, 0.0962, 0.25], ["Mg", "4c", 0, 0.7372, 0.25], ["Si", "8d", 0.2078, 0.4088, 0.0663], ["O", "8d", 0.1181, 0.0939, 0.5783], ["O", "8d", 0.123, 0.2502, 0.0696], ["O", "8d", 0.1505, 0.4753, 0.79]], "relaxed_in": "r²SCAN", "starting_structure": "a measured one from the Crystallography Open Database"}, "ground_state": {"method": "r²SCAN", "program": "dft", "energy_above_hull_meV_per_atom": 6, "magnetic_order": "none"}, "notes_on_the_results": {"notes": ["The bands have a gap of 5.54 eV, against a gap of 5.54 eV without spin–orbit coupling.", "Within 0.3 eV of their bottom, the conduction bands have minima at Γ (one valley).", "The sums count the calculated bands' states within 1.2 eV of the band edges, with BoltzTraP2's limit on the Fermi function's argument (fd._FD_XMAX) set to 60. For the second set, our script finds the mean squared velocity at each energy in bins of 0.005 meV, on up to eight randomly shifted k-meshes.", "BoltzTraP2 interpolated the bands from 246 k-points that symmetry leaves distinct, and misses further points near the edges by about 1 meV. The crystal's lattice planes lie up to 9.3 Å apart, so each k-point near a band edge was put on a line of 12 across the zone, at right angles to those planes. As a check, the sums were repeated with lines of half as many, and with a Fourier series that is smoother from one line to the next, each time with other random shifts. That changes the given tables of Seebeck coefficients and conductivities by 5% or less, with a coefficient's size taken as at least 86 μV/K and at most 500. Any that it changes by over 5%, or doesn't give, is null, as is an axis's coefficient wherever its conductivity is. So is any mass or power factor that rests on one, or itself changes by over 10%, or whose best doping isn't settled.", "A Seebeck coefficient is also null where the Fermi level would lie over 0.5 eV beyond the gap, which wasn't calculated.", "The remaining notes are on the crystal's structure and ground state.", "The crystal lies 6 meV per atom above another structure of this formula, a measured one (COD 1548551) in space group P2_1/c."]}, "run_times": {"this_property": ["r²SCAN+SOC single point with band energies, 3 runs (40 atoms, 24 k-points): from 34 s (bands at 24 k-points) to 54 s (bands at 53 k-points) on 16 vCPUs (AMD EPYC), summing to 2.1 min.", "r²SCAN+SOC single point with band energies, 2 runs (40 atoms, 24 k-points, bands at 85 k-points): 78 to 93 s each on 16 vCPUs (Intel Xeon).", "BoltzTraP2, band interpolation and Boltzmann transport, 3 runs (40 atoms, 22 bands): from 22 s (246 irreducible k-points) to 27 s (175 irreducible k-points) on 4 vCPUs (AMD EPYC), summing to 75 s.", "BoltzTraP2, band interpolation and search for valleys (40 atoms, 22 bands, 82 irreducible k-points): 2 s on 4 vCPUs (Intel Xeon).", "Together these used 84 vCPU-minutes."]}}